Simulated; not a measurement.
{"fragment": "CH3CH(CH3)NH2", "formula": "C3H9N", "face": "NiSi(111)", "about": "Part of a network of reactions for the thermal atomic layer deposition of NiSi on itself. The slab was cut from the crystal at rev-vdW-DF2's lattice (a = 5.156, b = 3.364, c = 5.600 Å), and is 8.2 Å thick, with its lowest 57% of atoms held and Ni and Si outermost. In rev-vdW-DF2 it had the lowest surface energy, by only 1 to 3%, of 39 endings of 9 low-index faces that aren't polar, each in its smallest cell, at chemical potentials midway between those of the film's equilibria with its two neighbouring solids. In rev-vdW-DF2's tests of this slab with Cl, CO and an adatom, a finer k-mesh than the energies' moved an energy of adsorption by up to 0.01 eV (0.8%), a wider cell (where the site was the same) by 0.009 eV (0.7%), and more held layers by 0.03 eV (2.3%), where the percentages are of those energies' mean size.", "method": "Plane-wave PAW DFT. rev-vdW-DF2 made the structures and vibrations, from starts that learned potentials proposed, and r²SCAN+rVV10, optB88-vdW and RPBE are single points on those structures. optB88-vdW is close kin to rev-vdW-DF2, so their agreement shows little, and RPBE has no dispersion, so it binds large fragments too weakly. A star marks what is adsorbed. Each fragment is alone in its cell on a clean face, where a film that grows is crowded and rough. Energies are electronic, with no zero-point energy unless they say so. The slab is Ni42Si48, with its lowest 51 atoms held, in a cell of 1.16 nm² by 25 Å, with a dipole correction. Its k-mesh is 2×2 shifted for structures and 3×3 shifted for energies, which are extrapolated from a Gaussian smearing of 0.2 eV. Each energy had a search for lower electronic states. rev-vdW-DF2's also tested for a magnet, and the other methods have spin only where it found one. Free molecules and solids were relaxed in rev-vdW-DF2 too, in cells and meshes of their own, and each method has one cutoff for them and the slab. Atoms count as bonded within 1.22 times the sum of their covalent radii plus 0.1 Å, and hollows of different stacking aren't told apart. Wavenumbers are with the slab held still, so by the reduced mass the stretch of a bond to one of its atoms is too low, by up to about half where that atom is much the lighter.", "search": "The learned potential PET-MAD relaxed 112 starts, which were made by docking it at random sites. It then tried 64 changes to the lowest. Another learned potential relaxed 144 more starts. DFT relaxed 5 of the proposed structures.", "known_errors": ["Against 9 binding energies of H, O and small molecules on Ru, Rh and Ir, derived from measurements, the mean absolute error was 0.33 eV (29% of the mean size) in rev-vdW-DF2, 0.49 (43%) in r²SCAN+rVV10, 0.33 (29%) in optB88-vdW and 0.29 (25%) in RPBE. In rev-vdW-DF2, all of them were too strong. RPBE's error is mostly that of NH₃ and two alkanes, which it binds too weakly or not at all. In rev-vdW-DF2, 7 differences between them of over 0.2 eV (0.61 on average) were 25% off, and 100% had the right sign. So rev-vdW-DF2 missed our pass mark (0.2 eV and 25%, with differences under 50% off and 85% right in sign). Trends between faces are barely tested. No measured case had a halogen, a precursor or a large ligand, or was on Mo or a compound.", "A random 75 early fragments were searched again, about three times as hard and from another seed. In rev-vdW-DF2 that found a state over 0.1 eV lower (3% of a mean formation energy) in 6 of them, by at most 0.8 eV. The larger ones among them had had about 50 to 65 starts on PET-MAD, where later ones have 112."], "adsorption_energy_eV": {"reaction": "CH3CH(CH3)NH2(g) → CH3CH(CH3)NH2*", "rev-vdW-DF2": -1.57, "r²SCAN+rVV10": -1.8, "optB88-vdW": -1.59, "RPBE": -0.79, "range": "1.01 eV, 70% of their mean size (0.23 eV without RPBE)", "signs": "agree"}, "formation_energy_eV": {"reaction": "3 CH4(g) + NH3(g) → CH3CH(CH3)NH2* + 3 H2(g)", "rev-vdW-DF2": 0.51, "r²SCAN+rVV10": 0.54, "optB88-vdW": 0.49, "RPBE": 1.77, "range": "1.28 eV, 155% of their mean size (0.05 eV without RPBE)", "signs": "agree"}, "desorption": {"about": "Whole, by detailed balance with an ideal gas, assuming that every collision sticks with no barrier, on 15 sites a nm². It may react sooner. The adsorbate's atoms vibrate harmonically on a rigid slab, with imaginary modes and those under 50 cm⁻¹ raised to that, which understates the entropy of what is loosely bound.", "°C": [200, 300, 400], "rev-vdW-DF2_zero_point_change_on_adsorbing_eV": 0.08, "free_energy_of_adsorption_at_10_Pa_eV": {"rev-vdW-DF2": [-0.25, 0.01, 0.26], "r²SCAN+rVV10": [-0.48, -0.22, 0.03], "optB88-vdW": [-0.27, -0.01, 0.25], "RPBE": [0.53, 0.79, 1.04]}, "log10_rate_constant_per_s": {"rev-vdW-DF2": [1.4, 4.1, 5.9], "r²SCAN+rVV10": [-1.1, 2.0, 4.2], "optB88-vdW": [1.2, 3.9, 5.8], "RPBE": [9.7, 10.9, 11.8], "range": [10.8, 8.9, 7.6], "range_without_RPBE": [2.5, 2.1, 1.7]}}, "in_rev-vdW-DF2": {"bonded": "N to 1 Si", "bonds_to_the_slab_Å": {"N11–Si(s)": [1.96]}, "own_bonds_Å": {"C1–C5": 1.52, "C5–C7": 1.52, "C5–N11": 1.51}, "bader_charge_e": -0.01, "bader_charges_e": {"C1": 0.02, "C5": 0.29, "C7": 0.02, "N11": -1.21}, "work_function_eV": {"clean": 4.92, "with_it": 3.74}, "largest_move_of_a_slab_atom_Å": 0.09, "wavenumbers_cm-1": "33 47 55 122 156 216 227 282 375 402 533 686 797 904 918 936 1034 1078 1144 1193 1214 1328 1352 1361 1379 1426 1435 1449 1451 1535 2920 2936 2940 3000 3002 3021 3027 3217 3300", "poses_and_their_eV_above_it_on_the_structures_mesh": [["N to 1 Si", 0.0], ["N to 1 Si", 0.08]], "structure_Å": "C1 0.00 0.00 3.84; H2 -0.68 0.76 3.42; H3 0.65 0.50 4.57; H4 -0.60 -0.75 4.38; C5 0.85 -0.64 2.75; H6 1.40 0.14 2.21; C7 1.82 -1.69 3.27; H8 2.40 -2.14 2.46; H9 1.29 -2.49 3.80; H10 2.52 -1.22 3.98; N11 -0.06 -1.27 1.72; H12 -0.40 -2.19 2.06; H13 -0.89 -0.68 1.57; Si(s) 0.65 -1.52 -0.09"}, "run_times": ["a search for a fragment's poses with the learned potential PET-MAD (103 atoms): 876 s on 16 vCPUs (AMD EPYC).", "relaxations with a learned potential, and not DFT (103 atoms): 29 s on one shared H100.", "rev-vdW-DF2 relaxation of a slab, 6 runs (90 to 103 atoms): 40 to 215 s each on 16 vCPUs (AMD EPYC).", "rev-vdW-DF2 single point on a slab, with a search for lower electronic states, 3 runs (90 to 103 atoms): 27 to 255 s each on 16 vCPUs (AMD EPYC).", "r²SCAN+rVV10 single point on a slab, with a search for lower electronic states, 2 runs (90 to 103 atoms): 126 to 187 s each on 16 vCPUs (AMD EPYC).", "optB88-vdW single point on a slab, with a search for lower electronic states, 2 runs (90 to 103 atoms): 44 to 45 s each on 16 vCPUs (AMD EPYC).", "RPBE single point on a slab, with a search for lower electronic states, 2 runs (90 to 103 atoms): 29 to 35 s each on 16 vCPUs (AMD EPYC).", "rev-vdW-DF2 force constants of an adsorbate by finite differences in the DFT code, 3 runs (103 atoms): 323 to 1,132 s each on 16 vCPUs (AMD EPYC, Intel Xeon)."]}